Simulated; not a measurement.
{"property": "XPS core-level shifts at a defect", "host": "wurtzite GaN", "formula": "GaN", "space_group": "P6_3mc", "defect": "F on a site of N next to an interstitial F", "symbol": "F_N–F_i(+1)", "charge": 1, "series": ["Core-level shifts of F in wurtzite GaN", "Core-level shifts of the host's atoms around a guest on a site of N next to an interstitial F in wurtzite GaN"], "method": "Every value is calculated by DFT, and not measured, in the plane-wave PAW program VASP 6.6.1. The cell has 156 sites, on a lattice from r²SCAN in our DFT code, with one mean-value k-point, a cutoff of 410 eV, a finer grid for the density than usual and the PAW files F, Ga_d_GW and N. The start is the lowest state of this charge in an earlier search of many sites, shapes and spins, in r²SCAN and HSE06. Its relaxation is in the meta-GGA r²SCAN, as a closed shell. That state's bonds, charges and core levels are used to choose at most three atoms, within 5.5 Å of the defect. On that structure, r²SCAN, the screened hybrid HSE06 and the GGA PBEsol give each one's binding energy as the difference of two total energies (ΔSCF), without and with a whole core hole. Its electron leaves the cell, the valence electrons relax, and the atoms and the other core electrons are held. The hole has no spin, and there is no spin–orbit coupling. Such an energy holds a constant of the PAW file, so only its shift is given, from a reference in the same supercell. Our own code aligns each cell with the perfect one by its far atoms' core levels, and takes out the potential of a charged defect's images, as Kumagai and Oba's point charges (Phys. Rev. B 89, 195205) in the crystal's calculated static permittivity. Bader charges are from critic2, with the smooth valence density summed in the whole density's basins, so they can differ from all-electron ones. The warm-ups start from neutral atoms' density, which in a charged cell draws a harmless warning from VASP's mixer (BRMIX).", "definitions": "A positive shift is to a higher binding energy. It's that between two peaks of one sample, with one Fermi level, in the limit of few defects. A defect that moves the Fermi level also moves all the peaks together, which isn't counted. A charged defect's own potential is counted, with no screening by free carriers or by a nearby defect of the other sign. The initial-state part is from the Kohn–Sham core level in the ground state, and the screening part is the rest, which is negative where the electrons screen the hole better than at the reference. The final state is the one that an SCF with a closed shell reached, and there are no satellites, widths or intensities. Few atoms lie beside a dilute defect, so a shift doesn't show that its peak could be seen. A small v is a vacancy.", "lab_check": "This method missed its lab check, whose mark was a mean miss of 25%. On 36 shifts of a host's atom with one or two known bonds changed, r²SCAN's mean miss was 0.63 eV, or 56% of the measured shifts' mean size (59% in HSE06 and 52% in PBEsol). Of the 34 that were measured at 0.3 eV or more, it gave 33 the right sign and 1 almost no shift, but it gave the smaller shift of Si–H in silicon the wrong sign. All are lines of O, C, Si, Ge or As, so no metal's line was checked, and none was measured at a lone defect in a bulk crystal. They are of the same bond at a surface, at an interface or in a film, where its strain, screening and charge differ. Our shift was too large in 13 of the 14 where our defect was charged (mostly O–H), and too small in 15 of the 22 where it was neutral. On 6 shifts between two forms of a guest, mostly in heavily doped or implanted samples, r²SCAN's mean miss was 2.55 eV (89%), with every sign right. Most of that miss is from two shifts in SiO₂ between forms of opposite charge, which it made about 2.5 times too large.", "known_error": "In our tests in r²SCAN, a cell about twice as large moved 35 shifts at 16 charged defects by a mean 0.02 eV (1.5% of their mean size) and at most 0.08, and 12 shifts at 6 neutral ones by a mean 0.04 eV (6%) and at most 0.15, at a deep defect in silicon. A cutoff of 600 eV with harder PAW files for the light elements moved 20 shifts by a mean 0.01 eV (0.7%). Like atoms' core levels in the perfect cells differ by up to 0.04 eV, and mostly by under 0.01, so a shift of under 0.1 eV means little. Searching 61 defects again, with three times the random moves, found a lower state at 7 of their 183 stable charges (4%).", "lines": [{"line": "F 1s", "atom": "F1", "which": "the defect's own F", "neighbours_in_r²SCAN": "2 Ga at 1.92 to 1.93 Å and 1 F at 2.13 Å", "Bader_charge_in_r²SCAN_e": -0.8, "against": "the line of F_N(+2) in the same crystal", "shift_eV": {"r²SCAN": -1.44, "HSE06": -1.49, "PBEsol": -1.33}, "agreement_between_methods": "The three methods agree on the sign. They span 0.16 eV, or 11% of their mean size.", "parts_in_r²SCAN_eV": {"initial_state": -1.96, "screening": 0.52}, "alignment_and_images_included_in_r²SCAN_eV": -0.3, "reference_sites_in_r²SCAN": [{"neighbours": "4 Ga at 2.19 to 2.28 Å", "Bader_charge_e": -0.83}]}, {"line": "F 1s", "atom": "F2", "which": "the defect's own F", "neighbours_in_r²SCAN": "2 Ga at 1.85 to 1.91 Å and 1 F at 2.13 Å", "Bader_charge_in_r²SCAN_e": -0.8, "against": "the line of F_N(+2) in the same crystal", "shift_eV": {"r²SCAN": -1.46, "HSE06": -1.52, "PBEsol": -1.35}, "agreement_between_methods": "The three methods agree on the sign. They span 0.17 eV, or 12% of their mean size.", "parts_in_r²SCAN_eV": {"initial_state": -2.13, "screening": 0.67}, "alignment_and_images_included_in_r²SCAN_eV": -0.3, "reference_sites_in_r²SCAN": [{"neighbours": "4 Ga at 2.19 to 2.28 Å", "Bader_charge_e": -0.83}]}, {"line": "Ga 2p", "atom": "Ga6", "which": "the Ga whose bonds the defect changes most, or one of several such, which is on or near a site of its own, 1.9 Å from the nearest part of the defect", "neighbours_in_r²SCAN": "3 N at 1.90 to 1.91 Å and 1 F at 1.93 Å", "Bader_charge_in_r²SCAN_e": 1.66, "against": "the line of Ga in the perfect crystal", "shift_eV": {"r²SCAN": 1.01, "HSE06": 1.05, "PBEsol": 0.96}, "agreement_between_methods": "The three methods agree on the sign. They span 0.09 eV, or 9% of their mean size.", "parts_in_r²SCAN_eV": {"initial_state": 0.9, "screening": 0.11}, "alignment_and_images_included_in_r²SCAN_eV": 0.35, "reference_sites_in_r²SCAN": [{"neighbours": "4 N at 1.95 Å", "Bader_charge_e": 1.61}]}], "structure_in_r²SCAN": {"shape": "One F lies between the sites, with 2 Ga at 1.92 to 1.93 Å and 1 F at 2.13 Å. One F lies between the sites, with 2 Ga at 1.85 to 1.91 Å and 1 F at 2.13 Å. A 4-fold site of N is empty, 1.05 Å from the F and 1.14 Å from the F. Those two atoms are 2.13 Å apart.", "largest_force_eV_per_Å": 0.04, "triplet_above_the_closed_shell_at_this_structure_and_k_point_eV": 3.13, "nearest_and_most_shifted_atoms": {"columns": "atom, x, y and z (Å from the defect's middle), Bader charge (e), and initial-state shift (eV; F 1s, Ga 2p and N 1s) from its own site in the perfect crystal, or for one of the defect's own atoms from its reference", "rows": ["F1 -0.871 0.056 -0.587 -0.80 -1.96", "F2 0.856 -0.225 0.622 -0.80 -2.13", "Ga3 1.976 1.244 0.769 +1.67 +0.78", "Ga4 0.042 -1.945 0.708 +1.70 +0.82", "Ga5 -0.058 0.183 -2.324 +1.68 +0.82", "Ga6 -1.853 1.187 0.632 +1.66 +0.90", "N7 -3.320 0.175 -0.039 -1.59 +0.25", "N8 -1.656 1.139 -2.744 -1.60 +0.23", "N9 1.675 1.148 2.654 -1.60 +0.29", "N10 3.336 0.180 -0.037 -1.60 +0.27", "N11 -0.003 -1.723 2.612 -1.60 +0.32", "N12 1.643 -2.662 -0.047 -1.60 +0.33", "Ga13 0.055 0.157 3.154 +1.65 +0.48", "Ga14 -3.200 0.183 -2.004 +1.63 +0.32", "Ga15 3.200 -1.665 0.610 +1.64 +0.33", "N16 -1.587 -2.597 -0.031 -1.58 +0.54", "N17 -1.585 2.934 -0.057 -1.61 +0.58", "N18 -1.561 1.070 2.517 -1.60 +0.68", "N19 1.597 1.080 -2.608 -1.60 +0.64", "N20 1.621 2.925 -0.026 -1.60 +0.65"]}, "references": {"F_N(+2)": "One F lies on a 4-fold site of N, with 4 Ga at 2.19 to 2.28 Å."}, "primitive_cell_Å": ["3.1839 0.0000 0.0000", "-1.5920 2.7574 0.0000", "0.0000 0.0000 5.1846"], "supercell_matrix": [[3, -1, 1], [-2, -3, 2], [1, -2, -2]], "nearest_image_Å": 12.6}, "run_times": ["r²SCAN relaxation in VASP, with core levels and a triplet's single point, 2 runs (156 to 157 atoms): 1,129 to 1,470 s each on 16 vCPUs (AMD EPYC).", "r²SCAN relaxation of the perfect cell in VASP, with core levels (156 atoms): 701 s on 16 vCPUs (AMD EPYC).", "r²SCAN single point in VASP, and its Bader charges in critic2, 3 runs (156 to 157 atoms): 437 to 791 s each on 16 vCPUs (AMD EPYC).", "r²SCAN single points without a core hole and with each, in VASP, from a semilocal warm-up, 4 runs (156 to 157 atoms): 970 to 3,827 s each on 16 vCPUs (AMD EPYC).", "HSE06 single point without a core hole, in VASP, from a semilocal warm-up, 3 runs (156 to 157 atoms): 2,666 to 3,532 s each on 16 vCPUs (AMD EPYC).", "HSE06 single point with a core hole, in VASP, from a semilocal warm-up, 6 runs (156 to 157 atoms): 1,786 to 3,754 s each on 16 vCPUs (AMD EPYC, Intel Xeon).", "PBEsol single points without a core hole and with each, in VASP, from a semilocal warm-up, 4 runs (156 to 157 atoms): 486 to 1,225 s each on 16 vCPUs (AMD EPYC).", "PBEsol single point without a core hole, in VASP, from a semilocal warm-up (156 atoms): 181 s on 16 vCPUs (Intel Xeon)."]}